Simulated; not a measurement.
{"material": "amorphous Hf₀.₈P₀.₂O₂.₁ on monolayer WSe₂", "family": "amorphous insulators on monolayer channels", "design": {"channel": "WSe2", "host": "Hf", "guest": "P", "share": 0.2, "nitrogen": 0}, "what": "one periodic stack of amorphous Hf₀.₈P₀.₂O₂.₁ and monolayer WSe₂, with two interfaces", "formula": "Hf32W12H8O88P8Se24", "method": "A stack is periodic, with one perfect trigonal prismatic sheet of 12 formula units between the two faces of a film of the insulator. The film was melted and quenched alone by the learned potential PET-MAD, with every mass set to 25 u, and four hydrogens on each face, which extra anions balance (two H₂O in an oxide). Restraints kept it within 21 Å, the anions apart, and each hydrogen on an anion near its face. That potential, with D3's dispersion, laid the sheet on the film and set the stack's height. Then r²SCAN+rVV10 relaxed its atoms for up to about eight steps at Γ, and r²SCAN at one other k-point lined up the sheet and the film's middle by the potentials at their atoms. The insulator's edges are medians over 6 cells of the glass alone, which PET-MAD quenched and r²SCAN relaxed. They are from PBE0 with 1/ε∞ of exact exchange, in one snapshot of PET-MAD's zero-point and 300 K vibrations. The sheet is cut from the 2H crystal, as r²SCAN+rVV10 relaxes that. Its edges are the free sheet's in HSE06, each moved as spin–orbit coupling moves r²SCAN's. The code is our DFT code, but for the crystal, the spin–orbit shifts and the glass's ε∞, which are VASP's.", "check_against_measurements": {"summary": "This method failed its check, against 20 barriers for holes by photoemission on MoS₂ and WS₂ of one or more layers. A change of insulator was 1.31 eV off (root mean square), where 0.5 was allowed and predicting no change gives 1.28. The values were 1.0 eV off, and the worst, one each of TiO₂ and ZnO, 2.5 eV. Three changes of channel on silica were 0.95 eV off, against 0.57. Six conduction edges by internal photoemission were from 0.4 eV too low to 1.4 eV too high. These figures are from before hydrogen was tethered to the anions in the melt. The channel's gap, which the barrier for electrons subtracts, is unchecked, as are the density, the permittivity and the bonds.", "properties": {}}, "caveats": ["The barriers rest on the dipoles of the film's faces, which the potential and the assumed amount of hydrogen set, and the standard errors leave that out. The potential feels no long-range field, and nothing keeps a film unpolarised. So a stack's barriers are for the film's middle, between faces whose own can differ by 2 eV. An insulator that is grown on a sheet may meet it quite differently, and its screening of the sheet's gap isn't included.", "A stack has a gap if r²SCAN gives it over 0.3 eV at its one k-point. The others are averaged in, and the mean is unsound if they are the majority.", "By our own rule, a cell is partly crystallised if its cations' strongest Bragg peak is over half a perfect crystal's. Glassy ones have 0.15 to 0.4 of it, and some lie between.", "The hybrid's gaps of these glasses can miss those of real films by about 2 eV either way. Silica's is 9.9 eV against a measured 8.9 (Afanas'ev and Stesmans, 2000).", "The quick quench leaves defects in some films, such as molecules of water, or silicon with under four anions."], "this_stack": {"electron_barrier_ev": 1.786, "hole_barrier_ev": 3.408, "r2scan_gap_at_one_k_point_ev": 2.267}, "mean_of_all_stacks": {"electron_barrier_ev": 1.611, "hole_barrier_ev": 3.583, "percent_with_a_gap": 100.0}, "partly_crystallised": false, "strongest_bragg_peak_of_the_cations": 0.292, "closest_pair_across_without_hydrogen": {"atoms": "Se–O", "angstrom": 2.95}, "hydrogens_on_no_anion": 0, "oxygens_with_two_or_more_hydrogens": 0, "quench_ps": 13.8, "structure_from_learned_potential": {"lattice_angstrom": [[11.424, 0.0, 0.0], [-5.712, 9.894, 0.0], [0.0, 0.0, 24.767]], "sites_fractional": [["W", 0.1337, 0.6649, 0.0565], ["Se", 0.8009, 0.3308, 0.989], ["Se", 0.802, 0.3318, 0.1233], ["W", 0.301, 0.9979, 0.0567], ["Se", 0.9678, 0.6654, 0.9893], ["Se", 0.9672, 0.6643, 0.1238], ["W", 0.1345, 0.1643, 0.0563], ["Se", 0.8025, 0.8327, 0.989], ["Se", 0.7997, 0.8299, 0.1236], ["W", 0.3002, 0.497, 0.0548], ["Se", 0.9678, 0.1634, 0.9893], ["Se", 0.9686, 0.1655, 0.1238], ["W", 0.4676, 0.8325, 0.0554], ["Se", 0.1333, 0.4985, 0.9888], ["Se", 0.1341, 0.4971, 0.1223], ["W", 0.4681, 0.3312, 0.0559], ["Se", 0.1347, 0.9977, 0.9893], ["Se", 0.1346, 0.9983, 0.1239], ["W", 0.635, 0.6646, 0.0553], ["Se", 0.3009, 0.3299, 0.9883], ["Se", 0.3018, 0.3326, 0.1227], ["W", 0.8024, 0.9983, 0.0569], ["Se", 0.4679, 0.6657, 0.9881], ["Se", 0.466, 0.6646, 0.1204], ["W", 0.6352, 0.165, 0.0566], ["Se", 0.2994, 0.8313, 0.9896], ["Se", 0.3017, 0.831, 0.1235], ["W", 0.801, 0.4982, 0.0562], ["Se", 0.4681, 0.1635, 0.9893], ["Se", 0.4685, 0.1655, 0.1236], ["W", 0.9677, 0.8315, 0.0567], ["Se", 0.6348, 0.4974, 0.9884], ["Se", 0.6339, 0.4984, 0.1232], ["W", 0.9676, 0.3305, 0.0558], ["Se", 0.6371, 0.9994, 0.9898], ["Se", 0.634, 0.9975, 0.1235], ["O", 0.9008, 0.2656, 0.3565], ["O", 0.7225, 0.9883, 0.6004], ["O", 0.1928, 0.6639, 0.5505], ["Hf", 0.6614, 0.1198, 0.769], ["O", 0.7432, 0.1263, 0.8491], ["Hf", 0.9579, 0.7955, 0.7213], ["O", 0.5342, 0.3134, 0.5526], ["O", 0.9095, 0.9668, 0.4348], ["O", 0.5403, 0.1462, 0.2929], ["Hf", 0.1213, 0.6383, 0.6337], ["O", 0.653, 0.7598, 0.4418], ["O", 0.469, 0.6163, 0.8485], ["O", 0.1087, 0.2317, 0.3618], ["O", 0.6135, 0.0568, 0.3911], ["O", 0.7102, 0.6777, 0.8189], ["O", 0.0418, 0.7419, 0.5858], ["Hf", 0.8381, 0.574, 0.3634], ["O", 0.2602, 0.3051, 0.5601], ["Hf", 0.8713, 0.758, 0.5905], ["Hf", 0.4665, 0.8401, 0.7062], ["Hf", 0.3285, 0.4093, 0.4912], ["Hf", 0.3265, 0.7588, 0.4888], ["Hf", 0.2688, 0.2099, 0.3927], ["O", 0.7727, 0.7932, 0.2828], ["Hf", 0.0113, 0.6408, 0.5116], ["O", 0.3856, 0.1829, 0.6821], ["O", 0.0084, 0.8246, 0.4761], ["Hf", 0.912, 0.323, 0.8286], ["O", 0.3412, 0.2298, 0.4687], ["O", 0.6716, 0.9967, 0.708], ["P", 0.9523, 0.9222, 0.4845], ["Hf", 0.7412, 0.238, 0.408], ["O", 0.1913, 0.1833, 0.6447], ["O", 0.9776, 0.2517, 0.5529], ["O", 0.9878, 0.0006, 0.7325], ["Hf", 0.6218, 0.5851, 0.2827], ["O", 0.6021, 0.4316, 0.641], ["O", 0.5033, 0.969, 0.6296], ["O", 0.9656, 0.4475, 0.5168], ["O", 0.6606, 0.686, 0.5961], ["O", 0.1565, 0.489, 0.6676], ["P", 0.5519, 0.2714, 0.3156], ["O", 0.5311, 0.8902, 0.7853], ["O", 0.5588, 0.4467, 0.8366], ["Hf", 0.0605, 0.15, 0.5874], ["O", 0.961, 0.1816, 0.6558], ["O", 0.7432, 0.2672, 0.7009], ["O", 0.736, 0.3254, 0.8052], ["O", 0.802, 0.5825, 0.2764], ["O", 0.0171, 0.4564, 0.7659], ["O", 0.4314, 0.0137, 0.7281], ["Hf", 0.7629, 0.5153, 0.8149], ["O", 0.6894, 0.3504, 0.351], ["Hf", 0.1211, 0.8232, 0.3907], ["O", 0.294, 0.8897, 0.3536], ["O", 0.9113, 0.7744, 0.3723], ["O", 0.0249, 0.6401, 0.3512], ["O", 0.6004, 0.0944, 0.5455], ["Hf", 0.6138, 0.6087, 0.6758], ["O", 0.9557, 0.7015, 0.7926], ["O", 0.8765, 0.1998, 0.7622], ["O", 0.8391, 0.6558, 0.6591], ["O", 0.5235, 0.6558, 0.2321], ["O", 0.5547, 0.381, 0.277], ["O", 0.4332, 0.2411, 0.3545], ["O", 0.3086, 0.6675, 0.7537], ["Hf", 0.4462, 0.1321, 0.5097], ["O", 0.8227, 0.8376, 0.5209], ["P", 0.406, 0.6451, 0.2664], ["O", 0.3368, 0.0829, 0.5811], ["O", 0.2901, 0.7955, 0.6614], ["O", 0.2801, 0.0848, 0.7826], ["Hf", 0.4687, 0.9012, 0.3498], ["O", 0.404, 0.6212, 0.4905], ["Hf", 0.6051, 0.7224, 0.521], ["Hf", 0.1887, 0.138, 0.7227], ["O", 0.5964, 0.8138, 0.349], ["Hf", 0.3248, 0.9946, 0.6518], ["O", 0.4674, 0.8807, 0.8936], ["Hf", 0.3102, 0.5019, 0.7129], ["P", 0.973, 0.1933, 0.3356], ["O", 0.2059, 0.3173, 0.7426], ["O", 0.1984, 0.6385, 0.8513], ["P", 0.5937, 0.9821, 0.5806], ["P", 0.3647, 0.016, 0.7853], ["O", 0.3567, 0.4313, 0.4104], ["Hf", 0.9578, 0.3316, 0.6957], ["O", 0.4071, 0.775, 0.2786], ["Hf", 0.6691, 0.4442, 0.4986], ["O", 0.7665, 0.7932, 0.7066], ["O", 0.0514, 0.0428, 0.5185], ["O", 0.9155, 0.5024, 0.8628], ["O", 0.0503, 0.3293, 0.877], ["O", 0.1635, 0.0174, 0.393], ["O", 0.8277, 0.5188, 0.4417], ["O", 0.4141, 0.5667, 0.3164], ["Hf", 0.4821, 0.638, 0.3979], ["Hf", 0.1135, 0.6569, 0.7837], ["O", 0.5204, 0.8452, 0.5441], ["O", 0.3924, 0.7524, 0.4086], ["Hf", 0.3961, 0.7466, 0.8358], ["O", 0.3693, 0.946, 0.4833], ["Hf", 0.7857, 0.8524, 0.3704], ["P", 0.5583, 0.5753, 0.8163], ["O", 0.2728, 0.5473, 0.2345], ["O", 0.148, 0.9361, 0.6893], ["O", 0.4915, 0.094, 0.8189], ["O", 0.5483, 0.523, 0.499], ["O", 0.7212, 0.5151, 0.7383], ["O", 0.8785, 0.0397, 0.3351], ["O", 0.5033, 0.5537, 0.7568], ["O", 0.1336, 0.3827, 0.4784], ["P", 0.9907, 0.3313, 0.5018], ["Hf", 0.3993, 0.2948, 0.6161], ["O", 0.0033, 0.2432, 0.2742], ["Hf", 0.8304, 0.9861, 0.681], ["O", 0.647, 0.6033, 0.3611], ["O", 0.4934, 0.6974, 0.6776], ["O", 0.0552, 0.6798, 0.7054], ["O", 0.8164, 0.5847, 0.5428], ["O", 0.9376, 0.9488, 0.619], ["O", 0.4054, 0.4553, 0.6565], ["O", 0.8763, 0.2417, 0.4628], ["O", 0.1477, 0.7122, 0.4513], ["O", 0.6162, 0.2616, 0.4618], ["O", 0.9296, 0.4576, 0.641], ["Hf", 0.7584, 0.4379, 0.6736], ["O", 0.2736, 0.8664, 0.8007], ["H", 0.1914, 0.5328, 0.2524], ["H", 0.8775, 0.6679, 0.2651], ["H", 0.7478, 0.8496, 0.2627], ["H", 0.0493, 0.2056, 0.2543], ["H", 0.5092, 0.9751, 0.884], ["H", 0.1359, 0.4093, 0.8838], ["H", 0.7581, 0.0518, 0.8561], ["H", 0.986, 0.564, 0.8869]]}, "structure_after_r2scan": {"lattice_angstrom": [[11.424, 0.0, 0.0], [-5.712, 9.894, 0.0], [0.0, 0.0, 24.767]], "sites_fractional": [["W", 0.0953, 0.7008, 0.0597], ["Se", 0.7606, 0.3656, 0.9925], ["Se", 0.7621, 0.3671, 0.1281], ["W", 0.261, 0.0328, 0.06], ["Se", 0.928, 0.7003, 0.9923], ["Se", 0.9287, 0.7004, 0.1273], ["W", 0.0947, 0.2, 0.06], ["Se", 0.7602, 0.8667, 0.9928], ["Se", 0.7607, 0.8658, 0.1281], ["W", 0.2609, 0.5326, 0.0602], ["Se", 0.9267, 0.1984, 0.9931], ["Se", 0.9284, 0.2002, 0.1278], ["W", 0.4276, 0.8675, 0.0595], ["Se", 0.0944, 0.5328, 0.9927], ["Se", 0.0941, 0.5335, 0.1272], ["W", 0.4281, 0.366, 0.0603], ["Se", 0.0943, 0.0332, 0.9925], ["Se", 0.0943, 0.0331, 0.1275], ["W", 0.5944, 0.6996, 0.0604], ["Se", 0.2622, 0.3666, 0.9927], ["Se", 0.2615, 0.3662, 0.1276], ["W", 0.761, 0.0329, 0.0609], ["Se", 0.4272, 0.6991, 0.9929], ["Se", 0.4269, 0.7014, 0.1264], ["W", 0.5951, 0.201, 0.061], ["Se", 0.2618, 0.8672, 0.9918], ["Se", 0.2613, 0.8666, 0.1274], ["W", 0.7622, 0.5328, 0.06], ["Se", 0.4286, 0.1999, 0.9928], ["Se", 0.427, 0.1991, 0.128], ["W", 0.9273, 0.8666, 0.0601], ["Se", 0.5948, 0.533, 0.9928], ["Se", 0.5962, 0.5326, 0.1274], ["W", 0.9272, 0.3661, 0.0601], ["Se", 0.5961, 0.0358, 0.9937], ["Se", 0.5937, 0.0329, 0.1281], ["O", 0.9012, 0.2443, 0.3558], ["O", 0.7293, 0.976, 0.5982], ["O", 0.2044, 0.657, 0.549], ["Hf", 0.6805, 0.1141, 0.7685], ["O", 0.7616, 0.1233, 0.8485], ["Hf", 0.9599, 0.7738, 0.7231], ["O", 0.5456, 0.3087, 0.5538], ["O", 0.9154, 0.9549, 0.4315], ["O", 0.535, 0.1175, 0.2966], ["Hf", 0.1325, 0.6279, 0.6333], ["O", 0.6601, 0.7461, 0.4385], ["O", 0.4971, 0.6196, 0.8438], ["O", 0.1125, 0.2163, 0.3608], ["O", 0.6194, 0.0451, 0.3936], ["O", 0.7373, 0.6806, 0.8135], ["O", 0.0542, 0.7354, 0.5856], ["Hf", 0.8398, 0.5588, 0.3599], ["O", 0.2704, 0.2962, 0.5597], ["Hf", 0.8851, 0.7534, 0.5877], ["Hf", 0.4807, 0.8345, 0.7049], ["Hf", 0.3369, 0.3997, 0.4905], ["Hf", 0.3383, 0.7527, 0.4862], ["Hf", 0.2721, 0.1956, 0.3931], ["O", 0.767, 0.7681, 0.2801], ["Hf", 0.0264, 0.6349, 0.5116], ["O", 0.3909, 0.1698, 0.6825], ["O", 0.0167, 0.8164, 0.4749], ["Hf", 0.9323, 0.3176, 0.8287], ["O", 0.346, 0.2178, 0.4689], ["O", 0.686, 0.9927, 0.7057], ["P", 0.9597, 0.914, 0.4817], ["Hf", 0.7475, 0.2265, 0.4087], ["O", 0.1995, 0.17, 0.6443], ["O", 0.9873, 0.2456, 0.5534], ["O", 0.9956, 0.9874, 0.7321], ["Hf", 0.6146, 0.5608, 0.2798], ["O", 0.609, 0.4169, 0.6481], ["O", 0.5078, 0.9536, 0.6274], ["O", 0.9761, 0.4405, 0.5145], ["O", 0.6696, 0.6746, 0.5916], ["O", 0.1712, 0.4825, 0.6674], ["P", 0.5516, 0.249, 0.3166], ["O", 0.5501, 0.8885, 0.7835], ["O", 0.5871, 0.4507, 0.8348], ["Hf", 0.0717, 0.1428, 0.5864], ["O", 0.9735, 0.1739, 0.6549], ["O", 0.7604, 0.2646, 0.7026], ["O", 0.7603, 0.3265, 0.806], ["O", 0.7954, 0.5579, 0.2739], ["O", 0.0403, 0.4497, 0.7657], ["O", 0.442, 0.0044, 0.7258], ["Hf", 0.7922, 0.5162, 0.8181], ["O", 0.6917, 0.3295, 0.3492], ["Hf", 0.1251, 0.8084, 0.3885], ["O", 0.2993, 0.8744, 0.3532], ["O", 0.9118, 0.7576, 0.371], ["O", 0.0275, 0.6261, 0.3488], ["O", 0.6086, 0.0863, 0.5452], ["Hf", 0.6237, 0.6038, 0.6702], ["O", 0.9865, 0.7044, 0.7961], ["O", 0.8938, 0.1925, 0.7612], ["O", 0.8443, 0.6466, 0.6542], ["O", 0.5123, 0.6285, 0.2296], ["O", 0.5508, 0.3535, 0.2765], ["O", 0.4377, 0.2236, 0.357], ["O", 0.329, 0.6632, 0.7533], ["Hf", 0.4535, 0.1235, 0.5102], ["O", 0.8302, 0.8297, 0.5183], ["P", 0.4031, 0.6307, 0.2653], ["O", 0.3458, 0.0747, 0.5814], ["O", 0.297, 0.784, 0.6631], ["O", 0.2912, 0.073, 0.7817], ["Hf", 0.4787, 0.8976, 0.3467], ["O", 0.4122, 0.611, 0.4885], ["Hf", 0.6145, 0.7137, 0.5179], ["Hf", 0.1963, 0.1249, 0.7226], ["O", 0.6014, 0.805, 0.3474], ["Hf", 0.329, 0.9817, 0.6519], ["O", 0.4884, 0.8787, 0.8932], ["Hf", 0.3253, 0.4948, 0.7123], ["P", 0.9777, 0.1777, 0.3334], ["O", 0.22, 0.309, 0.7405], ["O", 0.2195, 0.6359, 0.8506], ["P", 0.6013, 0.9714, 0.5788], ["P", 0.3815, 0.0104, 0.7837], ["O", 0.3613, 0.4182, 0.4097], ["Hf", 0.9737, 0.325, 0.6956], ["O", 0.4141, 0.7658, 0.2763], ["Hf", 0.6783, 0.4349, 0.4978], ["O", 0.7745, 0.7828, 0.7033], ["O", 0.0576, 0.0367, 0.5152], ["O", 0.9448, 0.5003, 0.8632], ["O", 0.0695, 0.3242, 0.8757], ["O", 0.1696, 0.0036, 0.3916], ["O", 0.8259, 0.4977, 0.4371], ["O", 0.4146, 0.5558, 0.316], ["Hf", 0.4853, 0.6263, 0.3961], ["Hf", 0.135, 0.6518, 0.7835], ["O", 0.5286, 0.8368, 0.5406], ["O", 0.4029, 0.7469, 0.4074], ["Hf", 0.4174, 0.7462, 0.8355], ["O", 0.3757, 0.9384, 0.4834], ["Hf", 0.7891, 0.8381, 0.3673], ["P", 0.5857, 0.577, 0.8122], ["O", 0.2626, 0.5341, 0.2382], ["O", 0.1527, 0.9204, 0.6893], ["O", 0.5103, 0.0942, 0.8155], ["O", 0.5576, 0.5133, 0.4967], ["O", 0.7779, 0.5315, 0.7402], ["O", 0.8852, 0.0236, 0.3313], ["O", 0.5264, 0.5459, 0.753], ["O", 0.1415, 0.3714, 0.4776], ["P", 0.9993, 0.3219, 0.5013], ["Hf", 0.4088, 0.2845, 0.6171], ["O", 0.0096, 0.2308, 0.273], ["Hf", 0.8442, 0.9779, 0.6806], ["O", 0.6452, 0.585, 0.3578], ["O", 0.5039, 0.6908, 0.6748], ["O", 0.0569, 0.6624, 0.7042], ["O", 0.8303, 0.5792, 0.5393], ["O", 0.9474, 0.9423, 0.6165], ["O", 0.4137, 0.4492, 0.653], ["O", 0.8841, 0.2309, 0.463], ["O", 0.1567, 0.7033, 0.4495], ["O", 0.6218, 0.25, 0.4623], ["O", 0.9428, 0.4475, 0.6386], ["Hf", 0.7783, 0.4358, 0.6743], ["O", 0.2966, 0.8611, 0.8008], ["H", 0.1939, 0.5578, 0.246], ["H", 0.8691, 0.639, 0.2585], ["H", 0.7518, 0.8275, 0.2572], ["H", 0.09, 0.2372, 0.2572], ["H", 0.5311, 0.975, 0.8873], ["H", 0.1553, 0.3767, 0.8929], ["H", 0.7739, 0.0487, 0.8589], ["H", 0.0281, 0.5625, 0.8817]]}, "definitions": "The barrier for holes is the channel's valence edge less the insulator's, and that for electrons is the insulator's conduction edge less the channel's. By our own rule, the glass's valence edge passes over one filled level for every 20 anions, which in oxides usually puts it 0.2 to 0.7 eV under the highest, and with nitrogen can put it further. Its conduction edge passes over up to as many empty levels that are spread over fewer than ten atoms.", "run_times": ["r²SCAN and HSE06 on the channel in our DFT code, 2 runs (3 to 12 atoms): 24 to 45 s each on 16 vCPUs (AMD EPYC, Intel Xeon).", "melt, quench and vibrations of the glass with PET-MAD, 6 runs (93 atoms): 1,009 to 1,897 s each on 4 vCPUs (AMD EPYC, Intel Xeon).", "r²SCAN relaxation of the glass in our DFT code, 6 runs (93 atoms): 113 to 845 s each on 16 vCPUs (AMD EPYC).", "levels of the glass in our DFT code, once with HSE06 and twice with dielectric-dependent PBE0, 6 runs (93 atoms): 370 to 1,429 s each on 16 vCPUs (AMD EPYC, Intel Xeon).", "melt and quench of the film with PET-MAD, 16 runs (136 atoms): 2,160 to 2,617 s each on 4 vCPUs (AMD EPYC).", "relaxation of the sheet on the film with PET-MAD and D3, 16 runs (172 atoms): 290 to 881 s each on 4 vCPUs (AMD EPYC, Intel Xeon).", "r²SCAN+rVV10 relaxation of the stack in our DFT code, 16 runs (172 atoms): 101 to 336 s each on 16 vCPUs (AMD EPYC, Intel Xeon)."]}